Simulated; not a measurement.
{"formula": "NaCo2Mo2O10H3", "space_group": "C2/m", "property": "electric field gradients and quadrupole couplings", "method": {"name": "r²SCAN+U (U = 2.3 eV on Co and 2.7 eV on Mo)", "program": "dft", "known_error": "In our tests on 74 crystals, none a known magnet or with a U, 83 quadrupole couplings lay typically 10% from the measured ones, but small ones can be far off, and in four salts with nearly degenerate d orbitals Fe's Mössbauer splittings were mostly 1.6 to 3 times too large."}, "notes": ["The gradients are for atoms at rest. Vzz is the tensor's principal value of largest size. A coupling is the size of eQVzz/h, for the isotope's tabulated quadrupole moment Q (Stone, IAEA, INDC(NDS)-0833, 2021). A site's number counts its element's sites in the structure's order.", "The gradients are those of the magnetic state, whose order, uneven filling of the orbitals or slight distortion can give a site a gradient or an asymmetry that the structure's symmetry forbids. Where it makes a site's atoms differ, the largest is given. An NQR line leaves out the hyperfine field of that order, which would split it.", "Our tests had no ²H. Where water or a CH₃, NH₃ or NH₄ group turns, a measured coupling is an average, and can be far smaller.", "The remaining notes are on the crystal's structure and ground state.", "In our tests on oxides, the gap in r²SCAN with a U missed measured ones by 0.5 eV on average, and was about as often too wide as too narrow.", "r²SCAN+U can choose the wrong magnetic order, or give one to a crystal that really has none."], "caution": "Some of these results are doubtful; see the notes after them.", "structure": {"cell": {"a": 9.272, "b": 6.355, "c": 7.626, "beta": 115.71}, "sites": [["Na", "2a", 0, 0, 0], ["Co", "4f", 0.25, 0.25, 0.5], ["Mo", "4i", 0.4192, 0, 0.212], ["O", "4i", 0.1453, 0, 0.5812], ["O", "4i", 0.2617, 0, 0.9812], ["O", "4i", 0.3307, 0, 0.3832], ["O", "8j", 0.0398, 0.2742, 0.2409], ["H", "2c", 0, 0, 0.5], ["H", "4i", 0.178, 0, 0.7217]], "relaxed_in": "r²SCAN+U (U = 2.3 eV on Co and 2.7 eV on Mo)", "starting_structure": "a calculated one from the Open Quantum Materials Database"}, "values": {"sites": {"Na": {"Vzz_1e21_V_per_m2": 0.85, "asymmetry": 0.53, "Vzz_axis": "at 72° to its shortest bond (to O)", "isotope": "23Na", "quadrupole_coupling_size_MHz": 2.13, "highest_NQR_line_MHz": 1.11}, "Co": {"Vzz_1e21_V_per_m2": 9.86, "asymmetry": 0.37, "isotope": "59Co", "quadrupole_coupling_size_MHz": 100, "highest_NQR_line_MHz": 21.2}, "Mo": {"Vzz_1e21_V_per_m2": -4.2, "asymmetry": 0.42, "isotope": "95Mo", "quadrupole_coupling_size_MHz": 2.24, "highest_NQR_line_MHz": 0.65}, "O1": {"Vzz_1e21_V_per_m2": 8.48, "asymmetry": 0.53, "isotope": "17O", "quadrupole_coupling_size_MHz": 5.25, "highest_NQR_line_MHz": 1.5}, "O2": {"Vzz_1e21_V_per_m2": 1.59, "asymmetry": 0.7, "isotope": "17O", "quadrupole_coupling_size_MHz": 0.984, "highest_NQR_line_MHz": 0.273}, "O3": {"Vzz_1e21_V_per_m2": -4.05, "asymmetry": 0.66, "isotope": "17O", "quadrupole_coupling_size_MHz": 2.51, "highest_NQR_line_MHz": 0.703}, "O4": {"Vzz_1e21_V_per_m2": 2.67, "asymmetry": 0.42, "isotope": "17O", "quadrupole_coupling_size_MHz": 1.65, "highest_NQR_line_MHz": 0.48}, "H1": {"Vzz_1e21_V_per_m2": -0.23, "asymmetry": 0.97, "isotope": "2H", "quadrupole_coupling_size_MHz": 0.016, "highest_NQR_line_MHz": 0.015}, "H2": {"Vzz_1e21_V_per_m2": 3.52, "asymmetry": 0.02, "isotope": "2H", "quadrupole_coupling_size_MHz": 0.243, "highest_NQR_line_MHz": 0.184}}}, "ground_state": {"method": "r²SCAN+U", "program": "dft", "energy_above_hull_meV_per_atom": 0, "magnetic_order": "antiferromagnetic"}, "notes_on_the_results": {"notes": ["Where the asymmetry is near 1, Vzz's sign and axis say little.", "The remaining notes are on the crystal's structure and ground state.", "The electrons with a U may settle in several states, and this is the lowest that a search found in this cell."]}, "run_times": {"this_property": ["r²SCAN+U single point with electric field gradients (36 atoms, 96 k-points, spin-polarised): 36 s on 16 vCPUs (AMD EPYC)."]}}